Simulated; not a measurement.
{"formula": "CuGa3As2Te2", "space_group": "P-4m2", "property": "point defect", "of": {"defect": "F on Te's site"}, "method": {"name": "r²SCAN+rVV10 supercell at one k-point, searched from several starting structures in PBEsol, corrected for its size, and set against HSE06's band edges", "program": "VASP 6.6.1, with our DFT code for the band edges and the permittivity, and pydefect 0.10.1 for the correction", "known_error": "Twenty donors' levels were 0.15 eV from measured ones on average, but the seven deeper than 0.1 eV were 0.4 off and the worst 1.4; formation energies were 0.5 eV off for Schottky and Frenkel pairs, nearly all in halides, and a like calculation of neutral oxygen vacancies was 0.8 eV off."}, "notes": ["F₂ is taken as no richer than at 1000 K and 1 bar, and all else is at 0 K.", "Only the nearest neighbours are listed, so longer bonds may be left out.", "The remaining notes are on the crystal's structure and ground state.", "r²SCAN+rVV10 puts Cu's and Ag's filled d levels too high, so such a compound's gap is typically 0.6 to 1.1 eV too narrow, and can close.", "With spin–orbit coupling a gap in r²SCAN+rVV10 is usually too narrow, so it needn't be nearer the real one than the gap without."], "caution": "Some of these results are doubtful; see the notes after them.", "values": {"host_band_gap_eV": 0.93, "stable_charges": [1, -1], "further_charges_may_be_stable": true, "transition_levels": [{"charges": "+1/-1", "above_valence_band_eV": 0.59, "below_conduction_band_eV": 0.34}], "formation_energy_with_fermi_level_at_valence_band_top_eV": {"+1": 1.62, "-1": 2.81, "-2": 3.82, "-3": 5.02}, "formation_energy_with_fermi_level_in_mid_gap_eV": 2.09, "growth_for_these_energies": {"favours_the_defect": "most", "chemical_potentials_from_elements_at_0_K_eV": {"F": -3.79, "Te": -0.43}, "in_equilibrium_with": ["the phases into which the crystal would decompose, in its place", "solid CuGaTe₂ from the Materials Project", "solid Cu₃Ga from the Materials Project", "solid GaF₃ from the Materials Project"]}}, "structure": {"cell": {"a": 4.098, "c": 11.733}, "sites": [["Cu", "1a", 0, 0, 0], ["Ga", "1d", 0, 0, 0.5], ["Ga", "2f", 0.5, 0.5, 0.2653], ["As", "2g", 0, 0.5, 0.3822], ["Te", "2g", 0, 0.5, 0.8742]], "relaxed_in": "r²SCAN+rVV10", "starting_structure": "a calculated one, made by putting other elements into a structure from the Materials Project or the Crystallography Open Database and relaxing it with the learned potential PET-OMat"}, "ground_state": {"method": "r²SCAN+rVV10", "program": "our DFT code", "energy_above_hull_meV_per_atom": 16, "magnetic_order": "none"}, "notes_on_the_results": {"notes": ["Charges from +1 to −3 were calculated, in a supercell of 64 atoms whose images lie 11.6 Å apart. There, at one mean-value k-point, away from Γ, VASP relaxed 20 defect structures with PBEsol, and then, with r²SCAN+rVV10, the best at each charge that the defect held. A relaxation stops, often at its first step in the second functional, once it is predicted to gain under 4 meV more in the first or 8 meV in the second, and that gain is counted. One that runs out of steps may have up to 50 meV left. The size correction (after Kumagai and Oba) uses a static permittivity of 12.3 to 12.5 by axis, from our DFT code's perturbation theory with r²SCAN. That functional gives this crystal a direct gap of only 0.42 eV, so the permittivity is a rough one, from a coarse k-mesh that avoids the points of high symmetry.", "Aligned by the mean electrostatic potential, HSE06's valence-band top lies 0.34 eV below r²SCAN+rVV10's, and its conduction-band bottom 0.20 eV above r²SCAN+rVV10's, whose gap is 0.40 eV with the supercell's settings. These values leave out spin–orbit coupling, which narrows the ground state's gap by 0.12 eV. Unless it is said below, a deep level stays put while those edges move, so its depth changes by that edge's shift.", "The level (+1/−1) is where those two charges cross, but the charge 0 may be stable between them, since not every starting structure settled in the search for a distortion that traps its electron. The charge of −1 may not be stable at all, since the state at a charge of 0 may lie lower.", "At a charge of +1, it has 2 Ga at 2.01 Å, where Te had 2 Cu at 2.53 Å and 2 Ga at 2.62 Å (of which 2 Cu are now 3.75 to 3.84 Å away), and lies 1.1 Å off the site. At a charge of −1, it has 1 Ga at 1.95 Å and 1 Cu at 2.14 Å, where Te had 2 Cu at 2.53 Å and 2 Ga at 2.62 Å (of which 1 Cu is now 2.86 Å away and 1 Ga is now 3.20 Å away), and lies 1.0 Å off the site, and one Ga atom has moved 0.9 Å towards the defect's site.", "At a charge of −3 it or the atoms near it can rearrange, but the best such structure that was found misses being stable by 0.35 eV where it comes nearest: it has 2 Cu at 2.10 Å and 1 Ga at 2.14 Å, where Te had 2 Cu at 2.53 Å and 2 Ga at 2.62 Å (of which 1 Ga is now 3.15 Å away), and lies 1.1 Å off the site, and one Ga atom has moved 1.1 Å towards the defect's site.", "These energies put the crystal 16 meV per atom above its competing phases of other formulas, which is within the functional's error, so it is taken as level with them, which narrows the chemical potentials' range or fixes them.", "Not every starting structure settled in the search for a distortion that traps an electron at a charge of +1, so a lower state at a charge of 0 may have been missed.", "These further numbers aren't settled. With a calculated band mass of 0.082 free-electron masses, a hydrogen-like model would bind the electron at a charge of 0 by under 0.01 eV."]}, "run_times": {"this_property": ["Our DFT code, r²SCAN single point, 2 runs (8 atoms): 11 s (50 k-points) and 14 s (196 k-points) on 4 vCPUs (AMD EPYC).", "Our DFT code, r²SCAN single point with band energies, 3 runs (8 atoms): from 11 s (147 k-points, bands at 4 k-points) to 30 s (128 k-points, bands at 85 k-points) on 4 vCPUs (AMD EPYC), summing to 54 s.", "Our DFT code, HSE06 single point with band energies (8 atoms, 147 k-points, bands at 3 k-points): 2.0 min on 16 vCPUs (AMD EPYC).", "Our DFT code, HSE06 single point (8 atoms, 147 k-points): 60 s on 16 vCPUs (AMD EPYC).", "Our DFT code, r²SCAN DFPT permittivity and Born charges with their ground state (8 atoms, 50 k-points): 6.3 min on 4 vCPUs (AMD EPYC).", "Our DFT code, r²SCAN DFPT Γ-point phonons with their ground state (8 atoms, 50 k-points): 22 min on 4 vCPUs (AMD EPYC).", "pydefect, finite-size charge corrections, 21 runs: 2 to 3 s each on 4 vCPUs, summing to 44 s.", "Its runs, timed or not, include those on the perfect crystal, and any on an element, but not those behind its hull of competing phases."]}}